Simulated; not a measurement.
{"formula": "Sr5Ge2N6", "space_group": "C2/c", "property": "effective masses", "method": {"name": "r²SCAN without spin–orbit coupling or phonons, as the bare bands' conductivity masses, averaged over each edge's carriers at 300 K", "program": "The DFT code and BoltzTraP2 26.3.1", "known_error": "In our tests against HSE06 with spin–orbit coupling, r²SCAN's mean masses were 8% off for the electrons of 12 semiconductors and 13% off for the holes of nine, which were mostly too light."}, "notes": ["A carrier's mass is the harmonic mean over directions.", "The distance to the next band is the least at one k-point, among the states within 0.1 eV of the edge.", "Coordinates of k are in the reciprocal axes of the conventional cell.", "The remaining notes are on the crystal's structure and ground state.", "The gap in r²SCAN is typically 20 to 30% too narrow, by our tests."], "values": {"electron_mass_mₑ": 0.31, "electron_masses_by_direction_mₑ": {"along b": 0.27, "at 10° from the normal to the ab plane": 0.32, "at 10° from a": 0.36}, "electron_density_of_states_mass_mₑ": 0.3, "effective_density_of_conduction_states_at_300_K_per_cm3": 4.2e+18, "conduction_bottom_at": "Γ", "distance_to_the_next_conduction_band_eV": 0.91, "hole_mass_mₑ": 1.9, "hole_masses_by_direction_mₑ": {"at 25° from a": 0.9, "at 25° from the normal to the ab plane": 3.1, "along b": 6.8}, "hole_density_of_states_mass_mₑ": 2.8, "effective_density_of_valence_states_at_300_K_per_cm3": 1.2e+20, "valence_top_at": "zone-boundary point k = (1, 0, 0)", "distance_to_the_next_valence_band_eV": 0.0}, "structure": {"cell": {"a": 10.381, "b": 6.556, "c": 13.561, "beta": 100.17}, "sites": [["Sr", "4e", 0, 0.1215, 0.25], ["Sr", "8f", 0.0581, 0.2344, 0.9968], ["Sr", "8f", 0.1553, 0.4122, 0.7155], ["Ge", "8f", 0.223, 0.3746, 0.4239], ["N", "8f", 0.0564, 0.4613, 0.373], ["N", "8f", 0.1484, 0.0435, 0.6483], ["N", "8f", 0.2169, 0.0744, 0.4364]], "relaxed_in": "r²SCAN", "starting_structure": "a calculated one from the Materials Project"}, "ground_state": {"method": "r²SCAN", "program": "dft", "energy_above_hull_meV_per_atom": 0, "magnetic_order": "none"}, "run_times": {"this_property": ["r²SCAN single point with band energies, 6 runs (26 atoms, 24 k-points): from 10 s (bands at 42 k-points) to 51 s (bands at 320 k-points) on 16 vCPUs (AMD EPYC), summing to 3.0 min.", "BoltzTraP2, band interpolation and Boltzmann transport (26 atoms, 7 bands, 605 irreducible k-points): 21 s on 4 vCPUs (AMD EPYC).", "Together these used 50 vCPU-minutes."]}}